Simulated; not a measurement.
{"formula": "Fe5NiPt6", "space_group": "Cmmm", "property": "electric field gradients and quadrupole couplings", "method": {"name": "r²SCAN", "program": "our DFT code", "known_error": "These runs use our DFT code's usual PAW data, as the ground state did."}, "notes": ["The gradients are for atoms at rest. Vzz is the tensor's principal value of largest size. A coupling is the size of eQVzz/h, for the isotope's tabulated quadrupole moment Q (Stone, IAEA, INDC(NDS)-0833, 2021). A site's number counts its element's sites in the structure's order.", "Spin–orbit coupling is left out, which can move the gradients at and beside Pt. In our tests it moved some heavy elements' by next to nothing, and Bi's in Bi₂Se₃ by over half.", "The gradients are those of the magnetic state, whose order, uneven filling of the orbitals or slight distortion can give a site a gradient or an asymmetry that the structure's symmetry forbids. Where it makes a site's atoms differ, the largest is given. An NQR line leaves out the hyperfine field of that order, which would split it.", "The remaining notes are on the crystal's structure and ground state.", "r²SCAN puts the magnetic metals Cr, Fe and Co too low in energy beside many of their compounds, so one that has been made can seem unstable, most of all where that element is among its competing phases.", "r²SCAN can give a metal moments that are too large, or that the real one lacks, and can choose the wrong order."], "caution": "Some of these results are doubtful; see the notes after them.", "structure": {"cell": {"a": 3.876, "b": 11.632, "c": 7.356}, "sites": [["Fe", "2a", 0, 0, 0], ["Fe", "4i", 0, 0.3273, 0], ["Fe", "4j", 0, 0.3417, 0.5], ["Ni", "2d", 0, 0, 0.5], ["Pt", "4l", 0, 0.5, 0.2464], ["Pt", "8n", 0, 0.1664, 0.2579]], "relaxed_in": "r²SCAN", "starting_structure": "a calculated one from the Alexandria database"}, "values": {"sites": {"Fe1": {"Vzz_1e21_V_per_m2": -1.13, "asymmetry": 0.23}, "Fe2": {"Vzz_1e21_V_per_m2": 3.71, "asymmetry": 0.21}, "Fe3": {"Vzz_1e21_V_per_m2": -1.67, "asymmetry": 0.64}, "Ni": {"Vzz_1e21_V_per_m2": 1.07, "asymmetry": 0.81, "isotope": "61Ni", "quadrupole_coupling_size_MHz": 4.21, "highest_NQR_line_MHz": 2.32}, "Pt1": {"Vzz_1e21_V_per_m2": 8.49, "asymmetry": 0.05, "Vzz_axis": "along c"}, "Pt2": {"Vzz_1e21_V_per_m2": 7.21, "asymmetry": 0.09, "Vzz_axis": "at 48° to its shortest bond (to Fe)"}}}, "ground_state": {"method": "r²SCAN", "program": "our DFT code", "energy_above_hull_meV_per_atom": 1, "magnetic_order": "ferromagnetic"}, "notes_on_the_results": {"notes": ["By Löwdin's projections in our DFT code, Pt1's d orbitals hold 9.05 electrons, and dxy + dx²−y² − (dxz + dyz)/2 − dz² is −0.06, with z along the axis of Vzz; Pt2's d orbitals hold 9.06 electrons, and dxy + dx²−y² − (dxz + dyz)/2 − dz² is −0.06, with z along the axis of Vzz. These counts move charge from anions to cations, so they compare only between sites with like neighbours, and to about 0.03 electron. A positive imbalance makes Vzz more positive, but uneven p orbitals, which aren't counted, often outweigh it.", "The gradient at Pt1 and Pt2 is what is left of large parts that cancel.", "The gradient at Ni is less sure than the known error says. In our repeats of gradients over 0.3 × 10²¹ V/m² that passed our other checks, our DFT code's and VASP's sizes differed by over a quarter at 17 of 48 sites of Ni, against 4% of the sites of most other elements.", "At Fe1, Fe2, Fe3 and Ni, a coarser mesh of k-points may change the gradient by up to a quarter, or by 0.04 × 10²¹ V/m² where it is small.", "We haven't compared a gradient at Pt1 and Pt2 with measurement, so the known error doesn't cover it.", "Where the asymmetry is near 1, Vzz's sign and axis say little."]}, "run_times": {"this_property": ["Our DFT code, r²SCAN single point with electric field gradients (12 atoms, 1,152 k-points, spin-polarised): 84 s on 16 vCPUs (Intel Xeon).", "Our DFT code, r²SCAN single point with electric field gradients on a coarser k-mesh as a check (12 atoms, 540 k-points, spin-polarised): 2.6 min on 4 vCPUs (Intel Xeon).", "Our DFT code, r²SCAN single point (12 atoms, 540 k-points, spin-polarised): 58 s on 16 vCPUs (AMD EPYC).", "Together these used 48 vCPU-minutes."]}}